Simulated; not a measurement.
{"material": "Ag₃Sn with In on 3 of 6 Sn sites", "family": "alloyed compounds of solder joints and wire bonds", "design": {"compound": "Ag3Sn", "pad_additive": "none", "pad_percent": 40, "solder_additive": "In", "solder_percent": 50}, "formula": "Ag6SnIn", "started_from": "a measured structure of the plain compound (Fairhurst and Cohen, Acta Crystallographica B, 1972; Crystallography Open Database 9011118)", "space_group_of_that_start": "Pmmn", "method": "r²SCAN, at 0 K, with the cell and atoms relaxed and without spin–orbit coupling", "check_against_measurements": {"summary": "For plain compounds the change of volume passed its check against diffraction, where differences between two missed by 1.6 percentage points (root mean square, 106 crystals), or 2.1 for those of Fe and Co (19). So did an additive's effect on it in alloys without Fe or Co, missing by 0.8 in 10 series. The heat was compared with calorimetry on 52 crystals, and on 11 additions, whose effects it missed by 3.7 kJ for each mole of atoms, against a bar of 2.5, and the energy above rivals is unchecked.", "properties": {"change of volume": {"bar": "missed, with an error in an additive's effect of 1.01 percentage points in alloys with Fe or Co, the only ones that missed, against a bar of 1 and 1.7 for predicting no change", "least_change_taken_as_resolved": "2.2 percentage points"}, "heat of reaction": {"bar": "missed, with an error in a change of 11 kJ for each mole of atoms, against a bar of 8 and 27 for predicting no change", "least_change_taken_as_resolved": "11.1 kJ/mol of atoms"}}}, "warnings": "The compound is in the lowest of the ordered structures that were tried, which isn't always the one that is known, and it may form only when hot or under pressure. Most measured compounds of Cu, Ni, Fe and Co give out more heat than is calculated, so a positive heat needn't mean that one doesn't form. The rivals are the elements and a list of binary compounds, calculated in the same way, with no solid solutions or ternary compounds. Phonons aren't tested.", "volume_change_on_forming_from_the_solid_elements_percent": -5.69, "heat_of_formation_kJ_per_mole_of_atoms": -3.34, "energy_above_its_rivals_kJ_per_mole_of_atoms": -0.5, "rivals_lowest_mixture_by_shares_of_the_atoms": {"Ag": 0.094, "Ag3Sn": 0.5, "Ag9In4": 0.406}, "largest_move_of_an_atom_on_relaxing_angstrom": 0.03, "largest_strain_of_the_cells_shape_percent": 0.4, "passes_the_test_of_stability": true, "test_of_stability": "On relaxing, no atom moves by over 0.6 Å and the cell's shape strains by at most 12%. The crystal also lies at most 5 kJ for each mole of atoms above its rivals, or, if the compound without additives already lies above its own rivals, at most 5 kJ more than that.", "volume_cubic_angstrom_per_atom": 18.574, "density_g_per_cm3": 9.842, "structure_before_relaxing": {"cell_angstrom": [[7.0676, 0.0, 0.0], [3.2477, 6.9417, 0.0], [0.5722, 1.5802, 9.1053]], "symbols": ["Ag", "Ag", "Ag", "Ag", "Ag", "Ag", "In", "In", "Ag", "Ag", "Ag", "Ag", "Ag", "Ag", "Sn", "In", "Ag", "Ag", "Ag", "Ag", "Ag", "Ag", "Sn", "Sn"], "fractional_positions": [[0.88513, 0.05743, 0.94257], [0.11487, 0.44257, 0.05743], [0.30793, 0.72103, 0.02897], [0.35873, 0.44563, 0.30437], [0.4746, 0.3877, 0.8623], [0.5254, 0.1123, 0.1377], [0.72087, 0.38957, 0.11043], [0.27913, 0.11043, 0.88957], [0.5518, 0.7241, 0.2759], [0.78153, 0.10923, 0.39077], [0.9746, 0.3877, 0.3623], [0.0254, 0.1123, 0.6377], [0.14127, 0.05437, 0.19563], [0.19207, 0.77897, 0.47103], [0.38753, 0.05623, 0.44377], [0.9458, 0.7771, 0.2229], [0.21847, 0.39077, 0.60923], [0.4482, 0.7759, 0.7241], [0.64127, 0.05437, 0.69563], [0.69207, 0.77897, 0.97103], [0.80793, 0.72103, 0.52897], [0.85873, 0.44563, 0.80437], [0.0542, 0.7229, 0.7771], [0.61247, 0.44377, 0.55623]]}, "structure_after_relaxing": {"cell_angstrom": [[7.0535, 0.0145, -0.0199], [3.2554, 6.9465, -0.0001], [0.5487, 1.5926, 9.1075]], "symbols": ["Ag", "Ag", "Ag", "Ag", "Ag", "Ag", "In", "In", "Ag", "Ag", "Ag", "Ag", "Ag", "Ag", "Sn", "In", "Ag", "Ag", "Ag", "Ag", "Ag", "Ag", "Sn", "Sn"], "fractional_positions": [[0.88628, 0.05884, 0.94448], [0.11285, 0.44162, 0.05803], [0.30786, 0.72056, 0.02878], [0.3583, 0.44606, 0.30297], [0.47398, 0.38688, 0.86325], [0.52697, 0.11266, 0.13767], [0.72106, 0.38946, 0.11018], [0.27907, 0.10985, 0.89077], [0.5535, 0.72286, 0.27373], [0.78213, 0.10925, 0.38874], [0.97237, 0.39024, 0.36061], [0.0269, 0.11069, 0.63793], [0.1397, 0.05355, 0.19348], [0.19148, 0.77847, 0.46962], [0.3874, 0.05649, 0.44255], [0.94574, 0.7776, 0.22211], [0.2179, 0.38927, 0.61019], [0.44851, 0.77755, 0.72542], [0.63958, 0.05613, 0.69756], [0.69274, 0.77915, 0.97276], [0.80871, 0.72155, 0.52796], [0.85954, 0.44495, 0.80642], [0.05383, 0.7228, 0.77836], [0.61362, 0.4435, 0.55643]]}, "additives_sites": "One ordered arrangement, the lowest that the learned potential PET-MAD found on relaxing candidates. It also gave the starting volume.", "unused_percentage": "Where the design's additive is \"none\", nothing is added, and the percentage beside it has no effect.", "run_times": ["search of arrangements with the learned potential PET-MAD (24 atoms): 47 s on 16 vCPUs (AMD EPYC).", "r²SCAN relaxation of the cell (24 atoms): 232 s on 16 vCPUs (AMD EPYC).", "r²SCAN relaxation of the cell (24 atoms): 1,361 s on 60 vCPUs (Intel Xeon).", "r²SCAN bands in the DFT code (24 atoms): 113 s on 60 vCPUs (Intel Xeon)."]}